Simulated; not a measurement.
{"formula": "Cs3FeS3", "space_group": "Cmce", "property": "band gap and magnetic moments under pressure", "method": {"name": "r²SCAN+rVV10, from cells of slightly less and more volume with the shape and atoms relaxed, at 0 K", "program": "dft", "known_error": "In our tests of r²SCAN on nine mostly stiff crystals without moments, the gap's dE/d ln V was on average 1.0 eV from the measured one and its dE/dP 7 meV per GPa, though a soft crystal's error per GPa can be many times that, and those tests say nothing of a magnet's slopes."}, "notes": ["The remaining notes are on the crystal's structure and ground state.", "Without a U, the gap in r²SCAN+rVV10 of a compound with moments on an open d shell can be several times too narrow.", "r²SCAN+rVV10 can choose the wrong magnetic order, or give one to a crystal that really has none."], "caution": "Some of these results are doubtful; see the notes after them.", "structure": {"cell": {"a": 19.239, "b": 7.23, "c": 13.375}, "sites": [["Cs", "8f", 0, 0.1191, 0.1907], ["Cs", "16g", 0.1775, 0.1429, 0.8756], ["Fe", "8d", 0.4239, 0, 0], ["S", "8f", 0, 0.2177, 0.4422], ["S", "16g", 0.1422, 0.1249, 0.6216]], "relaxed_in": "r²SCAN+rVV10", "starting_structure": "a calculated one from the Materials Project"}, "values": {"gap_slope_with_pressure_meV_per_GPa": -15.7, "gap_slope_with_log_volume_eV": 0.32, "least_direct_gap_slope_with_log_volume_eV": 0.32, "log_moment_slope_with_log_volume": 0.11, "hydrostatic_bulk_modulus_GPa": 20.7}, "ground_state": {"method": "r²SCAN+rVV10", "program": "dft", "energy_above_hull_meV_per_atom": 0, "band_gap_eV": 1.64, "magnetic_order": "antiferromagnetic"}, "notes_on_the_results": {"notes": ["With 2% less and more volume (steps of 0.02 in ln V), and the shape and atoms relaxed, in the same magnetic order, the pressure changes by +0.44 and −0.39 GPa, which is a bulk modulus of 20.7 GPa. Each 1% of volume changes a by 0.33%, b by 0.45% and c by 0.22%.", "The r²SCAN+rVV10 gap changes by −7 meV when squeezed and by +6 meV when stretched, so dE/d ln V is 0.32 eV and dE/dP is −15.7 meV per GPa.", "The gap stays direct, so the least direct gap has nearly the same slope.", "The integral of the spin density's size, which is 0.65 μB per atom, changes by −0.24% when squeezed and by +0.22% when stretched, so d ln m/d ln V is 0.11.", "Its elastic constants didn't settle whether the structure is mechanically stable, and these results are for it with its symmetry kept.", "A slope of under 1 eV in the volume is within the method's error, so even its sign is unsure."]}, "run_times": {"this_property": ["r²SCAN+rVV10 relaxation in a fixed cell, 6 runs (56 atoms, 30 k-points, spin-polarised): from 69 s (1 step) to 3.1 min (5 steps) on 16 vCPUs (AMD EPYC), summing to 12 min.", "r²SCAN+rVV10 single point with band energies, 3 runs (56 atoms, 30 k-points, bands at 21 k-points, spin-polarised): 1.8 to 1.9 min each on 16 vCPUs (AMD EPYC), summing to 5.6 min.", "Together these used 4.6 vCPU-hours."]}}